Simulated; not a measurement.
{"material": "A free film of polar orthorhombic (Pca2₁) ZrO2 with (100) faces, 8 layers of cations thick, at its crystal's own lattice, with 2 × (O replaced by 2 F) on each face of the cell", "series": ["A free film of polar orthorhombic (Pca2₁) ZrO2 with (100) faces, 8 layers of cations thick, at its crystal's own lattice, with both faces ended alike. What changes is the ending.", "A free film of polar orthorhombic (Pca2₁) ZrO2 with (100) faces, at its crystal's own lattice, with 2 × (O replaced by 2 F) on each face of the cell. What changes is the thickness.", "A free film of a compound in the phase polar orthorhombic (Pca2₁) with (100) faces, 8 layers of cations thick, at its crystal's own lattice, with 2 × (O replaced by 2 F) on each face of the cell. What changes is the compound.", "A free film of ZrO2 with faces that come from the fluorite cube's {100}, 8 layers of cations thick, at its crystal's own lattice, with 2 × (O replaced by 2 F) on each face of the cell. What changes is the phase and its face."], "method": "Plane-wave PAW DFT in VASP 6.6.1, with static nuclei and a 600 eV cutoff, on a neutral periodic film of Zr16O28F8 with 14 Å of vacuum and a dipole correction. It was cut from the crystal's r²SCAN+rVV10 structure (indexed on a cell of 5.273, 5.062 and 5.085 Å at 90.0°, 90.0° and 90.0°), with a face of 5.062 × 5.085 Å at 90.0°. Energies are on a 2×2 k-mesh that is shifted off Γ. Levels are on a 2×2 one with Γ, which can miss a band's edge, and so are HSE06's energies, as differences from r²SCAN+rVV10's. One-shot HSE06 is HSE06's energy and levels on r²SCAN+rVV10's orbitals, without self-consistency. There is no vibrational energy, substrate or electrode. The learned potential PET-MAD, with an electrostatic term of ours, relaxed 519 arrangements of a face on 1 cut of the crystal, with the inside held, and then 16 whole films. With its steps, r²SCAN+rVV10 relaxed 1 structure. No larger cell was searched, and no other phase unless the film fell into it. Every atom was free, with no symmetry. The other functionals' values are single points on that structure and on its crystal's. By our own marks, a film keeps its phase if at most a twentieth of its middle layers' bonds break, as few are new, and as vectors they lie within 0.35 Å of the crystal's on average. A bond that moves by over 1.2 Å counts as broken.", "known_errors": ["We have no measured energy for this sort of ending.", "The crystals' ionisation energies in HSE06, one-shot or self-consistent, against 9 from photoemission on oxides and GaN: 7% off on average (our mark is 10%), and 3 are too large in size; the changes between them are 71% off (mark 50%), and 24 of 27 go the right way. This missed our marks.", "A search with twice the effort, from another seed, found a lower form, by over 0.02 J/m², in 3 of 34 films with an ending or moved ions that keep their phase. The largest gain was 0.09 J/m², or 8% of their mean surface energy.", "The records give the forms so found, but a film with no such start may have missed as much.", "In PBEsol, Quantum ESPRESSO's energies for each area differ from VASP's by 1.1% on average, in 82 of our bare films.", "On average over the 319 of our bare ZrO2 films that had both, one-shot HSE06 differs from self-consistent HSE06 by 0.2% in the energy for each area, +0.05 eV (+0.6%) in the ionisation energy and +0.12 eV (+2.4%) in the gap."], "thickness_at_the_crystal's_density_nm": 2.11, "r²SCAN+rVV10_phase": "Of the 70 bonds that its middle has as cut, it has broken 0, and it has made 0 new. As vectors they lie 0.01 Å from the crystal's. The coordination there is 6.8. So it keeps its phase.", "energies": {"about": "The film's energy over that of its crystal and the gases, for the area of its two faces, so it's their mean. The cell takes up 8 HF and gives off 4 H2O, as free molecules at 0 K.", "surface_energy_J_per_m2": {"r²SCAN+rVV10": -1.099, "r²SCAN": -1.24, "PBEsol": -1.037, "LDA": -1.163, "one-shot HSE06": -1.101, "HSE06": -1.108}, "the_compound's_usual_phase": "monoclinic (P2₁/c)", "the_film's_energy_over_that_phase's_crystal_and_the_gases_meV_per_cation": {"r²SCAN+rVV10": -185.9, "r²SCAN": -199.0, "PBEsol": -156.0, "LDA": -193.5, "one-shot HSE06": -158.8, "HSE06": -159.8}, "its_own_crystal's_part_of_that_meV_per_cation": {"r²SCAN+rVV10": 34.8, "r²SCAN": 50.0, "PBEsol": 52.3, "LDA": 40.1, "one-shot HSE06": 62.4, "HSE06": 62.7}, "coverage": "7.77 × (O replaced by 2 F) per nm²", "energy_of_the_change_from_the_bare_film_eV": {"for": "each (O replaced by 2 F)", "r²SCAN+rVV10": -2.308, "r²SCAN": -2.21, "PBEsol": -2.008, "LDA": -2.336, "one-shot HSE06": -1.992, "HSE06": -1.998, "methods_agree_on_the_sign": "yes"}}, "r²SCAN+rVV10_stress": {"about": "The film's stress beyond its crystal's, as the mean of its two faces. It's positive where a face would shrink, and x is along the cell's first axis.", "surface_stress_N_per_m": {"xx": 0.34, "yy": -0.52, "xy": 0.77}}, "r²SCAN+rVV10_polarisation": {"cations'_mean_shift_against_the_anions_along_x_y_and_the_normal_A": {"in_the_crystal": [0.0, -0.289, 0.0], "in_the_film's_middle": [-0.001, -0.291, 0.0]}, "about_that_shift": "The film's is the crystal's, plus the mean change in each middle cation's offset from the centre of the 8 anions that are its nearest in the unstrained crystal.", "that_shift_in_the_middle_along_the_crystal's_as_percent_of_it": 101}, "levels_eV": {"the_top's_vacuum_over_the_bottom's": {"r²SCAN+rVV10": 0.0, "r²SCAN": 0.0, "PBEsol": 0.0, "LDA": 0.0, "HSE06": 0.0}, "about_the_edges": "Against the vacuum beside each face. The film's own edges are its last filled and first empty levels, wherever in the film they lie. The crystal's edges are those of the bulk, placed by the mean potential at the middle layers' cations, so they leave out surface states and confinement.", "the_film's_own_edges": {"r²SCAN+rVV10": {"top": {"ionisation_energy": 9.45, "electron_affinity": 4.97}, "bottom": {"ionisation_energy": 9.45, "electron_affinity": 4.97}, "gap": 4.48}, "one-shot HSE06": {"top": {"ionisation_energy": 10.2, "electron_affinity": 4.49}, "bottom": {"ionisation_energy": 10.2, "electron_affinity": 4.49}, "gap": 5.71}, "HSE06": {"top": {"ionisation_energy": 10.32, "electron_affinity": 4.71}, "bottom": {"ionisation_energy": 10.32, "electron_affinity": 4.71}, "gap": 5.61}}, "the_crystal's_edges": {"r²SCAN+rVV10": {"top": {"ionisation_energy": 9.38, "electron_affinity": 5.0}, "bottom": {"ionisation_energy": 9.38, "electron_affinity": 5.0}, "gap": 4.38}, "one-shot HSE06": {"top": {"ionisation_energy": 10.13, "electron_affinity": 4.52}, "bottom": {"ionisation_energy": 10.13, "electron_affinity": 4.52}, "gap": 5.61}, "HSE06": {"top": {"ionisation_energy": 10.26, "electron_affinity": 4.75}, "bottom": {"ionisation_energy": 10.26, "electron_affinity": 4.75}, "gap": 5.51}}, "change_in_the_crystal's_ionisation_energy_from_the_bare_film_as_the_faces'_mean": {"r²SCAN+rVV10": 1.59, "one-shot HSE06": 1.59, "HSE06": 1.71, "methods_agree_on_the_sign": "yes"}}, "r²SCAN+rVV10_structure": {"about": "Coordinations are Hoppe's effective ones, with their weighted bond lengths. An anion's charge is Bader's, with its hydrogens'. A face's anions are those down to 1.2 Å under its outer layer of cations.", "space_group_within_0.05_A": "Pc", "its_cut_leaves_two_like_faces": true, "the_crystal": {"coordination": 6.8, "bond_A": 2.148, "bader_charge_e": 2.68, "anions": ["4 O on 3 cations at 2.12 Å, -1.33 e", "4 O on 4 cations at 2.19 Å, -1.35 e"]}, "layers_of_cations_from_the_top": {"coordination": [6.5, 6.8, 6.8, 6.8, 6.8, 6.8, 6.8, 6.5], "bond_A": [2.094, 2.151, 2.148, 2.148, 2.148, 2.148, 2.151, 2.094], "bader_charge_e": [2.77, 2.68, 2.68, 2.68, 2.68, 2.68, 2.68, 2.77]}, "spacings_between_them_A": [2.662, 2.635, 2.635, 2.635, 2.635, 2.635, 2.662], "their_changes_from_the_crystal's_percent": [1.0, -0.1, -0.1, -0.1, -0.1, -0.1, 1.0], "each_face's_anions_and_any_foreign_ones_inside": {"top": ["1 F on 1 cation at 1.90 Å, -0.66 e", "3 F on 2 cations at 2.11 Å, -0.74 e", "1 O on 3 cations at 2.13 Å, -1.33 e"], "bottom": ["1 F on 1 cation at 1.90 Å, -0.66 e", "3 F on 2 cations at 2.11 Å, -0.74 e", "1 O on 3 cations at 2.13 Å, -1.33 e"]}, "cell_A": [[5.062, 0.0, 0.0], [0.0, 5.085, 0.0], [0.0, 0.0, 36.3]], "fractional_positions": {"F": "0.0844 0.1865 0.8072; 0.5241 0.9776 0.7854; 0.5875 0.4772 0.7850; 0.0862 0.6316 0.7698; 0.0858 0.1324 0.2303; 0.5872 0.9778 0.2150; 0.5234 0.4781 0.2146; 0.0843 0.6879 0.1928", "Zr": "0.2650 0.2472 0.7622; 0.7253 0.7491 0.7474; 0.7317 0.2480 0.6862; 0.2678 0.7465 0.6768; 0.2663 0.2468 0.6135; 0.7320 0.7466 0.6043; 0.7319 0.2470 0.5408; 0.2663 0.7469 0.5318; 0.2662 0.2470 0.4682; 0.7318 0.7471 0.4592; 0.7318 0.2469 0.3957; 0.2660 0.7472 0.3866; 0.2675 0.2471 0.3232; 0.7313 0.7486 0.3139; 0.7249 0.2497 0.2527; 0.2646 0.7480 0.2378", "O": "0.9363 0.1116 0.7355; 0.4491 0.4988 0.7190; 0.4675 0.9971 0.7155; 0.9222 0.6139 0.7004; 0.0700 0.1116 0.6625; 0.5400 0.4975 0.6473; 0.5370 0.9974 0.6428; 0.0711 0.6106 0.6281; 0.9281 0.1103 0.5898; 0.4603 0.4980 0.5750; 0.4608 0.9979 0.5701; 0.9284 0.6100 0.5555; 0.0699 0.1100 0.5172; 0.5377 0.4983 0.5025; 0.5377 0.9983 0.4975; 0.0699 0.6101 0.4829; 0.9282 0.1102 0.4445; 0.4607 0.4981 0.4299; 0.4601 0.9982 0.4250; 0.9279 0.6106 0.4103; 0.0708 0.1110 0.3719; 0.5367 0.4979 0.3572; 0.5397 0.9980 0.3527; 0.0696 0.6122 0.3376; 0.9218 0.1145 0.2996; 0.4671 0.4977 0.2846; 0.4487 0.9994 0.2810; 0.9358 0.6123 0.2645"}}, "run_times": ["a crystal's r²SCAN+rVV10 relaxation in VASP, with steps from PET-MAD, 2 runs (12 atoms): 274 to 1,361 s each on 16 vCPUs (AMD EPYC).", "a search of the faces with the learned potential PET-MAD, 5 runs (48 to 52 atoms): 98 to 329 s each on 16 vCPUs (AMD EPYC, Intel Xeon).", "a film's r²SCAN+rVV10 relaxation in VASP, with steps from PET-MAD, 2 runs (48 to 52 atoms): 827 to 1,050 s each on 16 vCPUs (AMD EPYC, Intel Xeon).", "relaxations with the learned potential PET-MAD, 2 runs (48 to 52 atoms): 39 to 45 s each on 8 vCPUs (AMD EPYC, Intel Xeon).", "a film's single points in VASP, in r²SCAN+rVV10, r²SCAN, PBEsol and the LDA, with Bader's charges by critic2, 2 runs (48 to 52 atoms): 824 to 1,173 s each on 16 vCPUs (AMD EPYC, Intel Xeon).", "a film's one-shot HSE06 single point in VASP, after one in r²SCAN+rVV10, 2 runs (48 to 52 atoms): 467 to 933 s each on 16 vCPUs (AMD EPYC).", "a film's HSE06 single point in VASP, after one in r²SCAN+rVV10, 2 runs (48 to 52 atoms): 5,091 to 5,964 s each on 32 vCPUs (AMD EPYC, Intel Xeon).", "a crystal's single points in VASP, in r²SCAN+rVV10, r²SCAN, PBEsol and the LDA, with Bader's charges by critic2 (12 atoms): 202 s on 8 vCPUs (AMD EPYC).", "a crystal's one-shot HSE06 single point in VASP, after one in r²SCAN+rVV10, 3 runs (12 atoms): 118 to 197 s each on 8 vCPUs (AMD EPYC).", "a crystal's HSE06 single point in VASP, after one in r²SCAN+rVV10 (12 atoms): 620 s on 16 vCPUs (AMD EPYC).", "a crystal's single points in VASP, in r²SCAN+rVV10, r²SCAN, PBEsol and the LDA, with Bader's charges by critic2, 2 runs (12 atoms): 179 to 240 s each on 16 vCPUs (AMD EPYC).", "a crystal's HSE06 single point in VASP, after one in r²SCAN+rVV10, 2 runs (12 atoms): 1,148 to 1,197 s each on 32 vCPUs (AMD EPYC).", "a molecule's r²SCAN+rVV10 relaxation in VASP, and its single points in the other functionals, 2 runs (2 to 3 atoms): 457 to 496 s each on 16 vCPUs (AMD EPYC)."]}